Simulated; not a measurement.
{"formula": "CrFePd4", "space_group": "P4/mmm", "property": "magnetic ground state among collinear orders", "method": {"name": "r²SCAN", "program": "dft", "known_error": "On metals of V to Ni other than oxides and halides in our tests, it told rightly whether a magnet has a net moment or is an antiferromagnet in 82 of 96, made strong magnets' net moments 14% too large on average, and gave moments to 13 of 22 that have no magnetic order. Its competing phases and elements may have used any of our builds. Put on one zero, their energies agreed within 0.13 meV per atom in nine of ten, but about one magnetic run in fifty ended in another state."}, "notes": ["The moments are spins alone, and a site's is that within a sphere whose radius is about 0.4 of its atom's shortest bond.", "A label such as Pd1 counts that element's sites, in the structure's order.", "r²SCAN puts the magnetic metals Cr, Fe and Co too low in energy beside many of their compounds, so one that has been made can seem unstable, most of all where that element is among its competing phases.", "Plain r²SCAN's moments in the antiferromagnetic metals that we tested were about right where the measured ones are large, but 1 to 2 μB too high where those are about 2 μB or less. Plain r²SCAN also gives moments, small or large, to many metals that have no magnetic order."], "caution": "Some of these results are doubtful; see the notes after them.", "values": {"magnetic_order": "antiferromagnetic", "kind_of_order_is_decided_in_this_method": true, "net_moment_μB_per_formula_unit": 0.0, "site_moments_μB": {"Cr": [3.14, -3.14], "Fe": [3.35, -3.35], "Pd1": [0.31, -0.31, 0.27, -0.27], "Pd2": [0.04, -0.04]}, "list_of_orders": [{"order": "the ground state's order (spins opposed in all of the Cr–Cr pairs at 2.79 Å, none of the Fe–Fe pairs at 2.79 Å and half of the Cr–Fe pairs at 5.93 Å)", "energy_meV_per_magnetic_atom": -170}, {"order": "spins opposed in all of the Cr–Cr pairs at 2.79 Å, all of the Fe–Fe pairs at 2.79 Å and half of the Cr–Fe pairs at 5.93 Å", "energy_meV_per_magnetic_atom": -96}, {"order": "spins opposed in half of the Cr–Cr pairs at 2.79 Å, half of the Fe–Fe pairs at 2.79 Å and half of the Cr–Fe pairs at 5.93 Å", "energy_meV_per_magnetic_atom": -60}, {"order": "Cr opposed to Fe (spins opposed in none of the Cr–Cr pairs at 2.79 Å, none of the Fe–Fe pairs at 2.79 Å and all of the Cr–Fe pairs at 5.93 Å)", "energy_meV_per_magnetic_atom": -3.6}, {"order": "parallel spins", "energy_meV_per_magnetic_atom": 0}]}, "structure": {"cell": {"a": 2.756, "c": 11.332}, "sites": [["Cr", "1a", 0, 0, 0], ["Fe", "1d", 0.5, 0.5, 0.5], ["Pd", "2g", 0, 0, 0.3436], ["Pd", "2h", 0.5, 0.5, 0.1625]], "relaxed_in": "r²SCAN", "starting_structure": "a calculated one from the Alexandria database"}, "ground_state": {"method": "r²SCAN", "program": "dft", "energy_above_hull_meV_per_atom": 7}, "notes_on_the_results": {"notes": ["By their coarse meshes of k-points, the list's energies can be several meV off.", "Spins are opposed in all of the Cr–Cr pairs at 2.76 Å and in none of the Fe–Fe pairs at 2.76 Å.", "This is the lowest state found from eight collinear starts. The list's distances and energies, per Cr or Fe atom, are from rougher runs with fewer k-points, on the structure relaxed from parallel spins. With the two compared states relaxed and with the full k-points, this state lies 191 meV per Cr or Fe atom below parallel spins. The list leaves out further states, from −0.5 up."]}}